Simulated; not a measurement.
{"fragment": "CHCHCHCHCCHCH", "formula": "C7H6", "face": "η₂-CuAl(001)", "about": "Part of a network of reactions for the thermal atomic layer deposition of CuAl on itself. The slab was cut from the crystal at rev-vdW-DF2's lattice (a = 12.064, b = 4.085, c = 6.914 Å), and is 11.3 Å thick, with its lowest 70% of atoms held and Al and Cu outermost. That cell is monoclinic, with β = 124.9°. In rev-vdW-DF2 it had the lowest surface energy of 43 endings of 6 low-index faces that aren't polar, each in its smallest cell, at chemical potentials midway between those of the film's equilibria with its two neighbouring solids. In rev-vdW-DF2's tests of this slab with Cl, CO and an adatom, a finer k-mesh than the energies' moved an energy of adsorption by up to 0.02 eV (1.6%), a wider cell (where the site was the same) by 0.01 eV (1.1%), and more held layers by 0.05 eV (3.6%), where the percentages are of those energies' mean size. The film is taken to be this form of the crystal, though it may grow in another, or be amorphous.", "method": "Plane-wave PAW DFT. rev-vdW-DF2 made the structures and vibrations, from starts that learned potentials proposed, and r²SCAN+rVV10, optB88-vdW and RPBE are single points on those structures. optB88-vdW is close kin to rev-vdW-DF2, so their agreement shows little, and RPBE has no dispersion, so it binds large fragments too weakly. A star marks what is adsorbed. Each fragment is alone in its cell on a clean face, where a film that grows is crowded and rough. Energies are electronic, with no zero-point energy unless they say so. The slab is Al60Cu55, with its lowest 80 atoms held, in a cell of 1.23 nm² by 27.5 Å, with a dipole correction. Its k-mesh is 2×2 shifted for structures and 3×3 shifted for energies, which are extrapolated from a Gaussian smearing of 0.2 eV. Each energy had a search for lower electronic states. rev-vdW-DF2's also tested for a magnet, and the other methods have spin only where it found one. Free molecules and solids were relaxed in rev-vdW-DF2 too, in cells and meshes of their own, and each method has one cutoff for them and the slab. Atoms count as bonded within 1.22 times the sum of their covalent radii plus 0.1 Å, and hollows of different stacking aren't told apart. Wavenumbers are with the slab held still, so by the reduced mass the stretch of a bond to one of its atoms is too low, by up to about half where that atom is much the lighter.", "search": "The learned potential PET-MAD relaxed 112 starts, which were made by docking it at random sites. It then tried 96 changes to the lowest. Another learned potential relaxed 144 more starts. DFT relaxed 5 of the proposed structures.", "known_errors": ["Against 9 binding energies of H, O and small molecules on Ru, Rh and Ir, derived from measurements, the mean absolute error was 0.33 eV (29% of the mean size) in rev-vdW-DF2, 0.49 (43%) in r²SCAN+rVV10, 0.33 (29%) in optB88-vdW and 0.29 (25%) in RPBE. In rev-vdW-DF2, all of them were too strong. RPBE's error is mostly that of NH₃ and two alkanes, which it binds too weakly or not at all. In rev-vdW-DF2, 7 differences between them of over 0.2 eV (0.61 on average) were 25% off, and 100% had the right sign. So rev-vdW-DF2 missed our pass mark (0.2 eV and 25%, with differences under 50% off and 85% right in sign). Trends between faces are barely tested. No measured case had a halogen, a precursor or a large ligand, or was on Mo or a compound.", "A random 75 early fragments were searched again, about three times as hard and from another seed. In rev-vdW-DF2 that found a state over 0.1 eV lower (3% of a mean formation energy) in 6 of them, by at most 0.8 eV. The larger ones among them had had about 50 to 65 starts on PET-MAD, where later ones have 112."], "first_starts_that_became_something_else_on_PET-MAD": {"cyclo[C(CHCH)CHCHCHCH]*": 8, "cyclo[CCHCH(CHCH)CHCH]*": 4, "cyclo[CCHCHCHCHCHCH]*": 4, "cyclo[CCHCHCH(CH)CHCH]*": 2, "others": 5}, "formation_energy_eV": {"reaction": "7 CH4(g) → CHCHCHCHCCHCH* + 11 H2(g)", "rev-vdW-DF2": 8.11, "r²SCAN+rVV10": 9.26, "optB88-vdW": 7.84, "RPBE": 10.21, "range": "2.37 eV, 27% of their mean size (1.42 eV without RPBE)", "signs": "agree"}, "in_rev-vdW-DF2": {"bonded": "C to 2 Al (×2); C to 1 Al and 1 Cu; C to 1 Cu; C to 1 Al", "bonds_to_the_slab_Å": {"C1–Al(s)": [2.01, 2.55], "C5–Al(s)": [2.02], "C5–Cu(s)": [2.23], "C6–Cu(s)": [2.24], "C8–Al(s)": [2.15], "C12–Al(s)": [2.05, 2.29]}, "own_bonds_Å": {"C1–C3": 1.37, "C3–C5": 1.47, "C5–C6": 1.4, "C6–C8": 1.5, "C8–C10": 1.44, "C10–C12": 1.41}, "bader_charge_e": -3.04, "bader_charges_e": {"C1": -0.82, "C3": -0.07, "C5": -0.68, "C6": -0.1, "C8": -0.45, "C10": -0.07, "C12": -0.97}, "work_function_eV": {"clean": 4.09, "with_it": 3.87}, "d_band_centre_of_the_bonded_atoms_when_clean_eV": -3.45, "largest_move_of_a_slab_atom_Å": 0.7, "wavenumbers_cm-1": "127 175 176 216 264 284 301 329 400 417 440 468 499 655 661 727 743 780 865 920 930 949 977 1029 1105 1123 1258 1266 1272 1298 1398 1415 1442 2929 2950 2956 2959 2980 2987", "poses_and_their_eV_above_it_on_the_structures_mesh": [["C to 2 Al (×2); C to 1 Al and 1 Cu; C to 1 Cu; C to 1 Al", 0.0], ["C to 1 Al and 1 Cu (×2); C to 1 Al (×2); C to 2 Al", 0.04], ["C to 1 Al and 1 Cu (×2); C to 2 Al; C to 1 Al; C to 1 Cu", 0.1], ["C to 2 Al; C to 1 Al (×3); C to 1 Al and 1 Cu", 0.18], ["C to 1 Al and 1 Cu; C to 1 Al (×3)", 0.34]], "structure_Å": "C1 0.00 0.00 1.71; H2 0.02 0.93 2.29; C3 0.79 -1.03 2.16; H4 1.47 -0.88 3.01; C5 0.81 -2.39 1.60; C6 -0.17 -3.28 2.05; H7 -0.96 -2.86 2.69; C8 -0.15 -4.78 2.03; H9 0.65 -5.21 2.65; C10 -1.43 -5.41 2.24; H11 -1.41 -6.34 2.83; C12 -2.67 -4.98 1.74; H13 -3.54 -5.45 2.22; Al(s) 1.75 0.88 0.08; Al(s) -1.28 -0.41 0.21; Cu(s) -0.56 -2.80 -0.11; Al(s) 2.06 -2.77 0.06; Al(s) 0.52 -5.23 0.03; Al(s) -2.93 -3.51 0.33; Al(s) -2.70 -6.66 0.18"}, "run_times": ["a search for a fragment's poses with the learned potential PET-MAD (128 atoms): 1,047 s on 16 vCPUs (AMD EPYC).", "relaxations with a learned potential, and not DFT (128 atoms): 22 s on one shared H100.", "rev-vdW-DF2 relaxation of a slab, 6 runs (115 to 128 atoms): 103 to 315 s each on 16 vCPUs (AMD EPYC, Intel Xeon).", "rev-vdW-DF2 single point on a slab, with a search for lower electronic states, 4 runs (115 to 128 atoms): 61 to 1,116 s each on 16 vCPUs (Intel Xeon).", "r²SCAN+rVV10 single point on a slab, with a search for lower electronic states, 2 runs (115 to 128 atoms): 171 to 188 s each on 16 vCPUs (AMD EPYC).", "optB88-vdW single point on a slab, with a search for lower electronic states, 2 runs (115 to 128 atoms): 246 to 266 s each on 16 vCPUs (Intel Xeon).", "RPBE single point on a slab, with a search for lower electronic states, 2 runs (115 to 128 atoms): 43 to 49 s each on 16 vCPUs (AMD EPYC).", "rev-vdW-DF2 force constants of an adsorbate by finite differences in the DFT code, 3 runs (128 atoms): 903 to 1,403 s each on 16 vCPUs (Intel Xeon)."]}